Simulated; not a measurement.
{"formula": "Na3Mn2CrTe6", "space_group": "C2/m", "property": "electric field gradients and quadrupole couplings", "method": {"name": "r²SCAN+rVV10", "program": "dft", "known_error": "In our tests on 74 crystals, none a known magnet or with a U, 83 quadrupole couplings lay typically 10% from the measured ones, but small ones can be far off, and in four salts with nearly degenerate d orbitals Fe's Mössbauer splittings were mostly 1.6 to 3 times too large."}, "notes": ["The gradients are for atoms at rest. Vzz is the tensor's principal value of largest size. A coupling is the size of eQVzz/h, for the isotope's tabulated quadrupole moment Q (Stone, IAEA, INDC(NDS)-0833, 2021). A site's number counts its element's sites in the structure's order.", "Spin–orbit coupling is left out, which can move the gradients at and beside Te. In our tests it moved some heavy elements' by next to nothing, and Bi's in Bi₂Se₃ by over half.", "The gradients are those of the magnetic state, whose order, uneven filling of the orbitals or slight distortion can give a site a gradient or an asymmetry that the structure's symmetry forbids. Where it makes a site's atoms differ, the largest is given. An NQR line leaves out the hyperfine field of that order, which would split it.", "The remaining notes are on the crystal's structure and ground state.", "r²SCAN+rVV10 can give a metal moments that are too large, or that the real one lacks, and can choose the wrong order."], "caution": "Some of these results are doubtful; see the notes after them.", "structure": {"cell": {"a": 7.033, "b": 12.182, "c": 7.755, "beta": 107.62}, "sites": [["Na", "2a", 0, 0, 0], ["Na", "4g", 0, 0.3303, 0], ["Mn", "4h", 0, 0.1662, 0.5], ["Cr", "2d", 0, 0.5, 0.5], ["Te", "4i", 0.2431, 0, 0.7075], ["Te", "8j", 0.2321, 0.3368, 0.7072]], "relaxed_in": "r²SCAN+rVV10", "starting_structure": "a calculated one from the Alexandria database"}, "values": {"sites": {"Na1": {"Vzz_1e21_V_per_m2": -0.36, "asymmetry": 0.5, "Vzz_axis": "at 39° to its shortest bond (to Te)", "isotope": "23Na", "quadrupole_coupling_size_MHz": 0.898, "highest_NQR_line_MHz": 0.467}, "Na2": {"Vzz_1e21_V_per_m2": -0.29, "asymmetry": 0.1, "Vzz_axis": "along c", "isotope": "23Na", "quadrupole_coupling_size_MHz": 0.74, "highest_NQR_line_MHz": 0.37}, "Mn": {"Vzz_1e21_V_per_m2": 0.28, "asymmetry": 0.02, "isotope": "55Mn", "quadrupole_coupling_size_MHz": 2.23, "highest_NQR_line_MHz": 0.67}, "Cr": {"Vzz_1e21_V_per_m2": 0.46, "asymmetry": 0.01, "isotope": "53Cr", "quadrupole_coupling_size_MHz": 1.67, "highest_NQR_line_MHz": 0.837}, "Te1": {"Vzz_1e21_V_per_m2": -5.23, "asymmetry": 0.13}, "Te2": {"Vzz_1e21_V_per_m2": -5.7, "asymmetry": 0.29}}}, "ground_state": {"method": "r²SCAN+rVV10", "program": "dft", "energy_above_hull_meV_per_atom": 25, "magnetic_order": "ferromagnetic"}, "notes_on_the_results": {"notes": ["At Mn, Cr, Te1 and Te2, a coarser mesh of k-points may change the gradient by up to a quarter, or by 0.04 × 10²¹ V/m² where it is small."]}, "run_times": {"this_property": ["r²SCAN+rVV10 single point with electric field gradients, 2 runs (12 atoms, spin-polarised): 88 s (294 k-points) and 3.4 min (648 k-points) on 16 vCPUs (Intel Xeon)."]}}